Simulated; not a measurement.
{"material": "amorphous Si₄₂Al₂₃Mg₂₃Sr₁₂ oxynitride with 44% N", "nominal_atomic_percent": {"Al": 10.19, "Mg": 10.19, "N": 24.52, "O": 31.2, "Si": 18.6, "Sr": 5.31}, "how_its_cells_were_made": "The learned potential PET-MAD-S 1.6 cooled 6 melts of about 98 atoms (starting temperature 3700 to 4300 K) at 82 to 94 K/ps, with its pressure corrected to DFT's, to 45% of their starting temperature, and then to 300 K in a few ps. VASP, in r²SCAN+rVV10 without spin, then relaxed each glass's atoms and volume at 0 K. Springs kept the hot anions from pairing. So fast a quench leaves more disorder than a real glass has, and the composition may really crystallise or unmix.", "cell": "Number 4 of 6. One cell's values scatter about the glass's.", "atoms_in_the_cell": {"Al": 10, "Mg": 10, "N": 24, "O": 32, "Si": 19, "Sr": 5}, "structure": {"method": "A learned potential's quench, last relaxed in r²SCAN+rVV10 by our DFT code.", "cubic_cell_side_angstrom": 10.816, "positions_angstrom": {"Al": [[2.53, 10.68, 9.47], [4.33, 3.08, 6.91], [10.13, 3.09, 4.27], [7.56, 7.73, 5.65], [8.24, 0.72, 1.73], [4.53, 2.14, 9.22], [4.09, 7.37, 3.4], [7.41, 10.52, 4.42], [8.06, 0.26, 9.31], [6.65, 8.43, 8.42]], "Mg": [[6.57, 3.66, 8.22], [3.75, 5.94, 6.81], [9.59, 6.31, 7.91], [8.32, 4.58, 5.03], [5.63, 2.33, 4.08], [2.08, 9.58, 1.93], [9.68, 9.06, 7.79], [6.72, 2.22, 0.19], [5.74, 10.01, 10.65], [10.76, 0.81, 10.5]], "N": [[5.83, 6.8, 2.79], [9.21, 4.06, 2.83], [7.44, 0.36, 0.18], [8.48, 4.63, 8.88], [10.81, 2.36, 9.04], [6.65, 10.24, 8.54], [10.38, 4.64, 5.19], [7.44, 0.31, 6.12], [5.88, 9.36, 1.89], [2.85, 7.71, 2.14], [4.23, 5.71, 4.47], [3.96, 2.84, 5.12], [2.86, 6.45, 8.97], [4.37, 8.99, 4.32], [0.41, 6.2, 2.42], [4.11, 0.67, 10.25], [5.27, 7.96, 9.51], [6.53, 4.11, 3.67], [8.23, 1.93, 8.15], [3.56, 0.22, 2.39], [8.79, 0.07, 3.39], [1.72, 0.09, 0.3], [3.72, 7.95, 6.93], [5.51, 1.88, 7.64]], "O": [[0.26, 1.69, 3.82], [7.25, 2.25, 2.09], [7.25, 4.67, 0.94], [8.25, 7.75, 8.7], [0.35, 5.07, 7.75], [2.32, 3.92, 3.36], [10.18, 0.72, 6.76], [1.12, 7.3, 0.1], [2.63, 5.21, 1.05], [0.59, 3.7, 1.34], [1.01, 2.69, 6.52], [7.11, 6.11, 5.15], [5.87, 0.41, 3.84], [7.34, 8.7, 4.18], [8.31, 7.82, 1.97], [2.26, 4.85, 5.89], [8.74, 2.58, 5.39], [10.04, 0.9, 1.46], [6.25, 8.33, 6.59], [0.61, 9.98, 3.18], [2.58, 8.91, 9.22], [0.18, 7.75, 8.59], [9.66, 10.31, 9.36], [4.76, 10.48, 6.48], [5.18, 4.62, 7.18], [9.21, 7.82, 6.2], [1.7, 0.47, 7.99], [9.66, 5.42, 0.42], [2.95, 2.59, 1.06], [3.23, 2.97, 8.35], [5.57, 3.35, 10.01], [8.74, 2.94, 10.64]], "Si": [[4.88, 10.14, 3.02], [5.91, 5.64, 4.03], [1.76, 6.65, 1.53], [0.55, 1.57, 7.64], [7.59, 3.82, 2.4], [3.13, 0.9, 0.88], [3.86, 7.84, 8.61], [6.85, 8.16, 2.56], [1.59, 7.51, 9.34], [10.35, 4.91, 1.87], [8.65, 1.4, 6.55], [10.39, 0.42, 3.01], [0.7, 4.37, 6.35], [8.44, 4.58, 10.59], [2.15, 3.79, 1.78], [3.26, 4.3, 4.65], [6.08, 0.36, 7.24], [9.23, 2.97, 9.0], [4.7, 8.91, 6.0]], "Sr": [[4.97, 5.97, 0.22], [2.46, 0.79, 4.89], [1.7, 4.23, 9.54], [10.13, 7.92, 3.83], [9.5, 8.2, 10.8]]}}, "density": {"method": "The volume that VASP's r²SCAN+rVV10 gave after the learned potential's quench.", "known_error": "It was 4% from the measured density (root mean square) in 45 oxide glasses and dense films.", "g_per_cm3": 3.06}, "thermal_conductivity": {"method": "Calculated by the harmonic theory of Allen and Feldman, in r²SCAN+rVV10 without spin, by our plane-wave PAW DFT code. That relaxed the cell's atoms again at its volume, to 0.003 eV/Å, and found its force constants by perturbation theory, at 500 eV and Γ. They were interpolated to 4×4×4 wavevectors, with the long-ranged forces of the Born charges. A mode's diffusivity sums its couplings to the others by the heat flux, and we gave that sum's delta function a Gaussian's standard deviation of 1.5 meV, which is four spacings of the lower half of the modes. The modes have Bose–Einstein statistics, and the structure is frozen at every temperature. Anharmonicity, the long free paths of sound waves, any electrons' heat and a film's interfaces are left out.", "known_error": "It usually reads low, and it failed its check on films. For about 55 bulk oxide glasses at room temperature, it gave a median 0.8 of the measured value, and 0.65 to 1.1 for eight in ten. About a quarter of those were measured as diffusivities, which we multiplied by our own heat capacities. For 19 oxide and nitride films the median was 0.8 too, but that range was 0.5 to 1.6, and it predicted the changes between one laboratory's films no better than assuming none. In–Zn and In–Ga–Zn oxides read 0.45 to 0.75, and no oxide of Hf or Zr could be checked. Other temperatures are nearly unchecked, and the cold values can be much lower still, as Si₃N₄'s was at 100 K.", "at_300_k_w_per_m_k": 0.987, "along_x_y_and_z_at_300_k_w_per_m_k": [0.983, 0.963, 1.01], "by_temperature_w_per_m_k": {"100 K": 0.433, "150 K": 0.646, "200 K": 0.798, "250 K": 0.907, "300 K": 0.987, "400 K": 1.09, "500 K": 1.15, "600 K": 1.19}}, "dielectric_response": {"method": "Perturbation theory in r²SCAN+rVV10 by our DFT code, on a shifted 2×2×2 mesh, with the ions' part from the harmonic modes at Γ. One soft mode can dominate that part in a cell.", "known_error": "These weren't themselves checked against measurements. In 356 oxide cells both constants were a median 2% above those of a method in VASP, whose static constant erred by about 25% against measured oxides. That one was 1.6 to 1.8 times too high for five of nine films with much La or Zr, and only 0.4 to 0.6 of the four highest measured constants, those of Nb₂O₅, SrTa₂O₆, LaLuO₃ and a bismuth borate.", "electronic_dielectric_constant": 3.19, "static_dielectric_constant": 8.97, "mean_born_charges_e": {"Al": 2.5, "Mg": 1.99, "N": -2.2, "O": -1.93, "Si": 3.0, "Sr": 2.52}}, "run_times": ["r²SCAN+rVV10 relaxation, perturbation theory with a field and Allen–Feldman sums in our DFT code (100 atoms): 475 s on 16 vCPUs (AMD EPYC)."]}